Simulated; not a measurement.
{"formula": "TaFe6P4", "space_group": "P-6m2", "property": "Bader charges", "method": {"name": "r²SCAN, with Bader's analysis of the density", "program": "our DFT code", "known_error": "In our tests on over 100 crystals, our DFT code's and VASP's mean charges of an element differed by 0.01 e in the median, and by about 0.3 e at most, in perchlorates, where our DFT code's match a calculation with all the electrons."}, "notes": ["Sites are numbered by element in the order of the structure's list, and are given only where an element's atoms differ by 0.05 e or more.", "A Bader charge is not an oxidation state: in a salt it's usually smaller, and in an alloy it also counts how the atoms share the space.", "Our own script averages the atoms' charges, and gives any maximum of the density on a bond between two like atoms of a non-metal or metalloid to those atoms.", "Electrons between the atoms, as in an electride, count as an atom's unless the density has a maximum there.", "The values leave out spin–orbit coupling.", "The remaining notes are on the crystal's structure and ground state.", "r²SCAN puts the magnetic metals Cr, Fe and Co too low in energy beside many of their compounds, so one that has been made can seem unstable, most of all where that element is among its competing phases.", "r²SCAN can give a metal moments that are too large, or that the real one lacks, and can choose the wrong order."], "caution": "The crystal's structure or ground state is in some doubt; see the notes after the results.", "structure": {"cell": {"a": 6.519, "c": 3.478}, "sites": [["Ta", "1a", 0, 0, 0], ["Fe", "3j", 0.5397, 0.4603, 0], ["Fe", "3k", 0.1994, 0.8006, 0.5], ["P", "1c", "1/3", "2/3", 0], ["P", "3k", 0.8189, 0.1811, 0.5]], "relaxed_in": "r²SCAN", "starting_structure": "a guess, made by putting other elements into another crystal's structure, and relaxing or resizing it with learned potentials"}, "values": {"mean_charges_e": {"Ta": 1.5, "Fe": 0.33, "P": -0.88}, "charges_of_unlike_sites_e": {"Fe1": 0.47, "Fe2": 0.19}, "mean_basin_volumes_Å3": {"Ta": 13.4, "Fe": 9.8, "P": 14.0}}, "ground_state": {"method": "r²SCAN", "program": "our DFT code", "energy_above_hull_meV_per_atom": 88, "magnetic_order": "antiferromagnetic"}, "notes_on_the_results": {"notes": ["The remaining notes are on the crystal's structure and ground state.", "In its magnetic order, a distortion shifts atoms by up to 0.06 Å, which is averaged out in the structure that is given."]}, "run_times": {"this_property": ["Our DFT code, r²SCAN single point with Bader charges (22 atoms, 448 k-points, spin-polarised): 85 s on 16 vCPUs (AMD EPYC)."]}}